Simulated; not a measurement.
{"formula": "Sr2TeF2", "space_group": "I4/mmm", "property": "point defect", "of": {"defect": "F vacancy"}, "method": {"name": "DD-RSH-CAM supercell at one k-point, with the atoms held where r²SCAN left them after a search in PBEsol, and corrected for its size", "program": "VASP 6.6.1, with our DFT code for the band gap and the permittivities, and pydefect 0.10.1 for the correction", "known_error": "Seven anion vacancies' levels were 0.2 eV from measured ones on average."}, "notes": ["Charges from +1 to −1 were calculated, in a supercell of 60 atoms whose images lie 11.8 Å apart. There, at one mean-value k-point, away from Γ, VASP relaxed six defect structures with PBEsol, and then, with r²SCAN, the best at each charge that the defect held. A relaxation stops, often at its first step in the second functional, once it is predicted to gain under 4 meV more in the first or 8 meV in the second, and that gain is counted. One that runs out of steps may have up to 50 meV left. The size correction (after Kumagai and Oba) uses a static permittivity of 10.7 to 11.8 by axis.", "In our tests on seven alkali halides, DD-RSH-CAM's gap was within 0.45 eV of the measured one in five, and 0.8 and 1.3 eV too wide in the two fluorides. So this gap may be too wide, and levels may lie nearer one edge or both than is given.", "The remaining notes are on the crystal's structure and ground state.", "The gap in r²SCAN is typically 20 to 30% too narrow, by our tests."], "values": {"host_band_gap_eV": 3.89, "stable_charges": [1, 0, -1], "transition_levels": [{"charges": "+1/0", "above_valence_band_eV": 1.98, "below_conduction_band_eV": 1.91}, {"charges": "0/-1", "above_valence_band_eV": 3.33, "below_conduction_band_eV": 0.56}]}, "structure": {"cell": {"a": 4.161, "c": 13.18}, "sites": [["Sr", "4e", 0, 0, 0.3534], ["Te", "2a", 0, 0, 0], ["F", "4d", 0, 0.5, 0.25]], "relaxed_in": "r²SCAN", "starting_structure": "a calculated one, made by putting other elements into a structure from the Materials Project or the Crystallography Open Database and relaxing it with the learned potential PET-OMat"}, "ground_state": {"method": "r²SCAN", "program": "our DFT code", "energy_above_hull_meV_per_atom": 16, "magnetic_order": "none"}, "notes_on_the_results": {"notes": ["VASP then ran DD-RSH-CAM on three of the defect's structures and on the perfect cell, with the atoms held. Those are the states that were stable in r²SCAN or might become so, and the hybrid hasn't tested any other charge. The valence-band top is the perfect cell's highest level, moved by r²SCAN's step from its k-point to the true top, and the gap of 3.9 eV is DD-RSH-CAM's by our DFT code. These values leave out spin–orbit coupling, which narrows the ground state's gap by 0.04 eV. DD-RSH-CAM's share of exact exchange falls from 100% at short range to 24% at long range, which is the inverse of the crystal's electronic permittivity, and is half way between at 0.4 Å.", "As the Fermi level rises through the gap, the defect's charge goes from +1 to 0, then −1. (+1/0) lies 1.98 eV above the valence-band top and 1.91 eV below the conduction-band bottom. (0/−1) lies 3.33 eV above the valence-band top and 0.56 eV below the conduction-band bottom.", "Counting from the valence-band top, the study from r²SCAN's energies, in HSE06's gap of 3.1 eV, has (+1/0) at 1.50 eV; (0/−1) at 2.92 eV. That puts (+1/0) 1.62 eV and (0/−1) 0.20 eV below HSE06's conduction-band bottom.", "At a charge of +1, its 4 nearest Sr (at first 2.49 Å away) move about 0.2 Å outwards, and its 4 nearest F (at first 2.94 Å away) move about 0.15 Å inwards. At a charge of 0, with one unpaired electron and 74% of the atoms' spin on four Sr, its 4 nearest Sr (at first 2.49 Å away) move about 0.05 Å outwards, and its 4 nearest F (at first 2.94 Å away) move by under 0.05 Å on average. At a charge of −1, its 4 nearest Sr (at first 2.49 Å away) move about 0.05 Å inwards, and its 4 nearest F (at first 2.94 Å away) move about 0.05 Å outwards."]}, "run_times": {"this_property": ["Our DFT code, r²SCAN DFPT permittivity and Born charges with their ground state (5 atoms, 72 k-points, further k-points of its own for the field's response): 44 s on 4 vCPUs (Intel Xeon Platinum 8375C).", "Our DFT code, RPA@r²SCAN dielectric matrix at one q-point with its ground state (5 atoms, 9 k-points, 1,024 empty bands, 150 eV screening cutoff): 10 s on 16 vCPUs (Intel Xeon).", "Our DFT code, DD-RSH-CAM single point (5 atoms, 72 k-points): 16 s on 16 vCPUs (Intel Xeon).", "Our DFT code, r²SCAN single point (5 atoms, 72 k-points): 5 s on 4 vCPUs (Intel Xeon).", "Our DFT code, HSE06 single point (5 atoms, 72 k-points): 7 s on 16 vCPUs (AMD EPYC).", "Our DFT code, r²SCAN single point with band energies (5 atoms, 147 k-points, bands at 4 k-points): 6 s on 4 vCPUs (Intel Xeon).", "Our DFT code, r²SCAN DFPT Γ-point phonons, permittivity and Born charges with their ground state (5 atoms, 72 k-points, 243-point k-mesh for the density and further k-points of its own for the field's response): 68 s on 4 vCPUs (Intel Xeon).", "pydefect, finite-size charge corrections, 7 runs: 2 to 3 s each on 4 vCPUs, summing to 17 s.", "Its runs, timed or not, include those on the perfect crystal, and the semilocal search for the defect's structures."]}}